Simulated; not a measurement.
{"formula": "Ba3CaRh2O9", "space_group": "P-3m1", "property": "magnetocrystalline anisotropy and orbital moments", "method": {"name": "r²SCAN with spin–orbit coupling, by second variation with a local stand-in for r²SCAN's exchange–correlation kernel in the spins' response", "program": "dft", "known_error": "On 20 ferromagnetic metals in our tests, given their measured structures and orders, it had the measured easy direction for 15 and the anisotropy constant within a factor of two for 10, but another order can reverse its sign."}, "notes": ["These values belong to the calculated collinear order, which may well not be the real one, and another order would have others.", "The finest k-mesh has 1,944 points, with 120 empty bands and a smearing of 0.1 eV.", "An element's sites are numbered as they come in the structure.", "The remaining notes are on the crystal's structure and ground state.", "Without a U, r²SCAN can turn an insulating oxide or halide with moments into a metal.", "r²SCAN can give a metal moments that are too large, or that the real one lacks, and can choose the wrong order."], "caution": "The crystal's structure or ground state is in some doubt; see the notes after the results.", "structure": {"cell": {"a": 5.802, "c": 7.157}, "sites": [["Ba", "1a", 0, 0, 0], ["Ba", "2d", "1/3", "2/3", 0.3309], ["Ca", "1b", 0, 0, 0.5], ["Rh", "2d", "1/3", "2/3", 0.8403], ["O", "3e", 0.5, 0, 0], ["O", "6i", 0.179, 0.821, 0.686]], "relaxed_in": "r²SCAN", "starting_structure": "a calculated one from the Alexandria database"}, "values": {"anisotropy_constant_MJ_per_m3": null}, "ground_state": {"method": "r²SCAN", "program": "dft", "energy_above_hull_meV_per_atom": 9, "magnetic_order": "ferromagnetic", "kind_of_order_is_decided_in_this_method": false}, "notes_on_the_results": {"notes": ["None of the figures below is given as a value, since it is an oxide or a halide that comes out as a metal, which is often false and then spoils the anisotropy.", "Spin–orbit coupling is added to the collinear state by second variation. In r²SCAN the spin moments within atomic spheres are Rh 0.90, O1 0.25, O2 0.13 μB. The net spin moment gives μ₀M = 0.22 T.", "The easy axis comes out as c. Spins at right angles to it, along a, cost 0.049 meV per magnetic atom more, so K = 0.076 MJ/m³, to within about 0.016 from the k-points and their smearing.", "Orbital moments within atomic spheres, in second variation, with the spins along c and then along a, and positive where parallel to the atom's spin: Rh 0.038 and 0.038; O1 0.007 and 0.007; O2 0.006 and 0.006 μB.", "The remaining notes are on the crystal's structure and ground state.", "The crystal lies 9 meV per atom above another structure of this formula, one built by analogy with a form of Ba₃CaIr₂O₉, in space group C2/c.", "The magnetic order is undecided, since the lowest states are too close to rank with confidence.", "The Rh ions lie on a symmetry axis and, by a rough count from the net moment, may have their d level partly filled, and no run started from a Jahn–Teller distortion that alternates from ion to ion. So r²SCAN could have missed a gap that needs such a distortion, or an order of the orbitals or charges.", "The ground state leaves out spin–orbit coupling, which is strong on Rh, and can change or remove the moments, and with them the order and any gap."]}, "run_times": {"this_property": ["r²SCAN single point with force-theorem magnetic anisotropy, 2 runs (15 atoms, 243 k-points, spin-polarised): 28 s and 3.2 min (1,944-point k-mesh for the non-self-consistent bands) on 16 vCPUs.", "pymatgen, Ewald sums of magnetic dipoles: 1 s on 4 vCPUs (AMD EPYC).", "Together these used 58 vCPU-minutes."]}}